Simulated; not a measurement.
{"fragment": "C2H6", "formula": "C2H6", "face": "CoSi(100)", "about": "Part of a network of reactions for the thermal atomic layer deposition of CoSi on itself. The slab was cut from the crystal at rev-vdW-DF2's lattice (a = 4.419 Å), and is 7.5 Å thick, with its lowest 50% of atoms held and Co and Si outermost. In rev-vdW-DF2 it had the lowest surface energy, by only 1 to 3%, of 29 endings of 6 low-index faces that aren't polar, each in its smallest cell, at chemical potentials midway between those of the film's equilibria with its two neighbouring solids. In rev-vdW-DF2's tests of this slab with Cl, CO and an adatom, a finer k-mesh than the energies' moved an energy of adsorption by up to 0.008 eV (0.5%), a wider cell (where the site was the same) by 0.005 eV (0.3%), and more held layers by 0.01 eV (0.7%), where the percentages are of those energies' mean size. The clean slab has no moment in rev-vdW-DF2, but r²SCAN+rVV10 has a magnetic state that is 20 meV an atom lower, which isn't used.", "method": "Plane-wave PAW DFT. rev-vdW-DF2 made the structures and vibrations, from starts that learned potentials proposed, and r²SCAN+rVV10, optB88-vdW and RPBE are single points on those structures. optB88-vdW is close kin to rev-vdW-DF2, so their agreement shows little, and RPBE has no dispersion, so it binds large fragments too weakly. A star marks what is adsorbed. Each fragment is alone in its cell on a clean face, where a film that grows is crowded and rough. Energies are electronic, with no zero-point energy unless they say so. The slab is Co48Si48, with its lowest 48 atoms held, in a cell of 1.17 nm² by 25 Å, with a dipole correction. Its k-mesh is 2×2 shifted for structures and 3×3 for energies, which are extrapolated from a Gaussian smearing of 0.2 eV. Each energy had a search for lower electronic states. rev-vdW-DF2's also tested for a magnet, and the other methods have spin only where it found one. Free molecules and solids were relaxed in rev-vdW-DF2 too, in cells and meshes of their own, and each method has one cutoff for them and the slab. Atoms count as bonded within 1.22 times the sum of their covalent radii plus 0.1 Å, and hollows of different stacking aren't told apart. Wavenumbers are with the slab held still, so by the reduced mass the stretch of a bond to one of its atoms is too low, by up to about half where that atom is much the lighter.", "search": "The learned potential PET-MAD relaxed 40 starts, which were made by docking it at random sites. It then tried 16 changes to the lowest. Another learned potential relaxed 96 more starts. DFT relaxed 5 of the proposed structures.", "known_errors": ["Against 9 binding energies of H, O and small molecules on Ru, Rh and Ir, derived from measurements, the mean absolute error was 0.33 eV (29% of the mean size) in rev-vdW-DF2, 0.49 (43%) in r²SCAN+rVV10, 0.33 (29%) in optB88-vdW and 0.29 (25%) in RPBE. In rev-vdW-DF2, all of them were too strong. RPBE's error is mostly that of NH₃ and two alkanes, which it binds too weakly or not at all. In rev-vdW-DF2, 7 differences between them of over 0.2 eV (0.61 on average) were 25% off, and 100% had the right sign. So rev-vdW-DF2 missed our pass mark (0.2 eV and 25%, with differences under 50% off and 85% right in sign). Trends between faces are barely tested. No measured case had a halogen, a precursor or a large ligand, or was on Mo or a compound.", "A random 75 early fragments were searched again, about three times as hard and from another seed. In rev-vdW-DF2 that found a state over 0.1 eV lower (3% of a mean formation energy) in 6 of them, by at most 0.8 eV. The larger ones among them had had about 50 to 65 starts on PET-MAD, where later ones have 112."], "adsorption_energy_eV": {"reaction": "C2H6(g) → C2H6*", "rev-vdW-DF2": -0.37, "r²SCAN+rVV10": -0.45, "optB88-vdW": -0.4, "RPBE": 0.14, "range": "0.59 eV, 174% of their mean size (0.08 eV without RPBE)", "signs": "differ, but only by RPBE's"}, "formation_energy_eV": {"reaction": "2 CH4(g) → C2H6* + H2(g)", "rev-vdW-DF2": 0.35, "r²SCAN+rVV10": 0.35, "optB88-vdW": 0.31, "RPBE": 0.96, "range": "0.65 eV, 132% of their mean size (0.04 eV without RPBE)", "signs": "agree"}, "desorption": {"about": "Whole, by detailed balance with an ideal gas, assuming that every collision sticks with no barrier, on 15 sites a nm². It may react sooner. The adsorbate's atoms vibrate harmonically on a rigid slab, with imaginary modes and those under 50 cm⁻¹ raised to that, which understates the entropy of what is loosely bound.", "°C": [200, 300, 400], "rev-vdW-DF2_zero_point_change_on_adsorbing_eV": 0.0, "free_energy_of_adsorption_at_10_Pa_eV": {"rev-vdW-DF2": [0.65, 0.86, 1.06], "r²SCAN+rVV10": [0.57, 0.77, 0.97], "optB88-vdW": [0.62, 0.82, 1.02]}, "log10_rate_constant_per_s": {"rev-vdW-DF2": [11.1, 11.7, 12.0], "r²SCAN+rVV10": [10.2, 10.9, 11.4], "optB88-vdW": [10.8, 11.4, 11.8], "range": [0.9, 0.8, 0.6]}, "unbound_at_this_structure_or_too_weakly_bound_for_a_rate_in": ["RPBE"]}, "in_rev-vdW-DF2": {"bonded": "no bond to the slab", "bonds_to_the_slab_Å": "none, and the nearest contact is 1.87 Å", "own_bonds_Å": {"C1–H2": 1.1, "C1–H3": 1.1, "C1–H4": 1.1, "C1–C5": 1.52, "C5–H6": 1.13, "C5–H7": 1.1, "C5–H8": 1.1}, "bader_charge_e": 0.0, "bader_charges_e": {"C1": 0.03, "H2": 0.0, "H3": -0.01, "H4": -0.0, "C5": 0.02, "H6": -0.07, "H7": 0.01, "H8": 0.01}, "work_function_eV": {"clean": 4.79, "with_it": 4.47}, "largest_move_of_a_slab_atom_Å": 0.06, "wavenumbers_cm-1": "21 46 74 98 143 201 410 763 815 991 1127 1184 1290 1363 1413 1436 1442 1448 2576 2939 2969 2997 3006 3028", "poses_and_their_eV_above_it_on_the_structures_mesh": [["no bond to the slab", 0.0], ["no bond to the slab", 0.02]], "structure_Å": "C1 0.00 0.00 3.27; H2 0.55 0.38 4.14; H3 -1.02 -0.24 3.59; H4 -0.07 0.81 2.53; C5 0.71 -1.22 2.69; H6 0.08 -1.66 1.85; H7 1.71 -0.98 2.31; H8 0.79 -2.05 3.40"}, "run_times": ["a search for a fragment's poses with the learned potential PET-MAD (104 atoms): 229 s on 16 vCPUs (AMD EPYC).", "relaxations with a learned potential, and not DFT (104 atoms): 7 s on one shared H100.", "rev-vdW-DF2 relaxation of a slab, 6 runs (96 to 104 atoms): 26 to 384 s each on 16 vCPUs (AMD EPYC).", "rev-vdW-DF2 single point on a slab, with a search for lower electronic states, 3 runs (96 to 104 atoms): 18 to 601 s each on 16 vCPUs (AMD EPYC).", "r²SCAN+rVV10 single point on a slab, with a search for lower electronic states, 2 runs (96 to 104 atoms): 173 to 228 s each on 16 vCPUs (AMD EPYC).", "optB88-vdW single point on a slab, with a search for lower electronic states, 2 runs (96 to 104 atoms): 42 to 76 s each on 16 vCPUs (AMD EPYC).", "RPBE single point on a slab, with a search for lower electronic states, 2 runs (96 to 104 atoms): 36 to 54 s each on 16 vCPUs (AMD EPYC).", "rev-vdW-DF2 force constants of an adsorbate by finite differences in the DFT code, 2 runs (104 atoms): 550 to 576 s each on 16 vCPUs (AMD EPYC)."]}